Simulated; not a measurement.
{"formula": "Cd2ZnTe3", "space_group": "Cc", "property": "orbital make-up of the electronic states", "method": {"name": "r²SCAN+rVV10, with Löwdin's projections of the states", "program": "our DFT code", "known_error": "In our tests on 61 crystals, our DFT code and VASP agreed within 0.05 eV on a centre and 1 point on a share nine times in ten, but another choice of orbitals often changes a share by 10 to 60% of itself, and typically moves a centre by 0.1 eV, or by 0.3 for an early metal's d and 0.7 for a metal's p."}, "notes": ["Our DFT code projects the states on free atoms' orbitals, made orthogonal by Löwdin's method, and our own script averages over energy, so counts and shares are approximate.", "A shell's centre is the mean energy of the middle 80% of its filled states, over all its element's atoms, and its marks are the means around their 10% and 90% points. Its count includes its share of the bonds, so a formally empty shell has one too.", "In our tests against measurement (in arXiv:1505.05245 and arXiv:2007.11150), r²SCAN put the d states of Zn and Cd 1.6 to 3.2 eV too high.", "Energies are from the valence-band top, and states are counted down to −17 eV. A shell may have gaps between its marks, so its centre is a mean and needn't be a level. Weight in a distant band can pull a mark far out, and the centre too.", "The shares of the highest filled and the lowest empty state are means over any states that are degenerate with them. Those within 0.3 eV can differ, since a flatter band nearby can outweigh that state.", "These states are calculated without spin–orbit coupling, which would split Te 5p.", "The remaining notes are on the crystal's structure and ground state.", "The gap in r²SCAN+rVV10 is typically 20 to 30% too narrow, by our tests.", "With spin–orbit coupling a gap in r²SCAN+rVV10 is usually too narrow, so it needn't be nearer the real one than the gap without."], "caution": "Some of these results are doubtful; see the notes after them.", "structure": {"cell": {"a": 7.791, "b": 13.543, "c": 7.773, "beta": 109.15}, "sites": [["Cd", "4a", 0, 0.0844, 0], ["Cd", "4a", 0.0022, 0.2542, 0.4998], ["Zn", "4a", 0.0006, 0.4204, 0.9989], ["Te", "4a", 0.1165, 0.4253, 0.3602], ["Te", "4a", 0.1207, 0.2601, 0.8826], ["Te", "4a", 0.1424, 0.0843, 0.3833]], "relaxed_in": "r²SCAN+rVV10", "starting_structure": "a calculated one from the Alexandria database"}, "values": {"filled_shells": {"Cd 4d": {"electrons_per_atom": 10.0, "centre_eV": -8.37, "lower_mark_eV": -8.5, "upper_mark_eV": -8.1}, "Zn 3d": {"electrons_per_atom": 10.0, "centre_eV": -6.77, "lower_mark_eV": -6.9, "upper_mark_eV": -6.7}, "Te 5s": {"electrons_per_atom": 1.9, "centre_eV": -10.92, "lower_mark_eV": -11.4, "upper_mark_eV": -7.5}, "Te 5p": {"electrons_per_atom": 5.1, "centre_eV": -2.14, "lower_mark_eV": -4.6, "upper_mark_eV": -0.7}}, "shares_within_0.3_eV_of_the_valence_band_top_percent": {"Te 5p": 93, "Cd 4d": 3, "Zn 3d": 1, "the rest": 3}, "shares_within_0.3_eV_of_the_conduction_band_bottom_percent": {"Te 5s": 26, "Te 5p": 9, "the rest": 64}, "shares_of_the_highest_filled_state_percent": {"Te 5p": 94, "Cd 4d": 3, "Zn 3d": 2, "the rest": 2}, "shares_of_the_lowest_empty_state_percent": {"Te 5s": 30, "the rest": 70}}, "ground_state": {"method": "r²SCAN+rVV10", "program": "our DFT code", "energy_above_hull_meV_per_atom": 4, "magnetic_order": "none"}, "notes_on_the_results": {"notes": ["At the conduction-band bottom the band is so light that few k-points lie near it, so the shares within 0.3 eV of it may be off by 10 points.", "The rest of the states lies in shells that aren't named, such as most elements' outer s, or in no orbital, as between the atoms. At the conduction-band bottom it is so large that the named shells are a poor description. Most metals' empty p shells aren't projected on, so their neighbours' counts and shares take in part of that weight."]}, "run_times": {"this_property": ["Our DFT code, r²SCAN+rVV10 single point with density of states (12 atoms, 4×4×4 k-mesh, 648-point k-mesh for the density of states): 58 s on 16 vCPUs (AMD EPYC)."]}}